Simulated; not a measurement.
{"formula": "Rb2InBr5", "space_group": "I4mm", "property": "band gap", "method": {"name": "HSE06, without phonons or spin–orbit coupling, but for the values that name the coupling", "program": "dft", "known_error": "In our tests on 31 oxides and halides of Zn, Cd, Ga, In, Ge, Sn or Sb, HSE06's gap was nearly always narrower than the measured one, by 0.55 eV on average."}, "notes": ["HSE06's band edges were sought on its k-mesh, at points where the ground state's bands lie at or near their edges, and where its own levels pointed to a narrower gap. So a place that symmetry doesn't fix is usually taken from those bands, and is only rough.", "Coordinates of k are in the reciprocal axes of the conventional cell."], "structure": {"cell": {"a": 7.907, "c": 9.653}, "sites": [["Rb", "4b", 0, 0.5, 0], ["In", "2a", 0, 0, 0.2066], ["Br", "2a", 0, 0, 0.9462], ["Br", "8c", 0.2313, 0.2313, 0.2581]], "relaxed_in": "r²SCAN+rVV10", "starting_structure": "a calculated one from the Alexandria database"}, "values": {"band_gap_eV": 3.5, "gap_type": "indirect", "valence_top_at": "near k = (0.31, 0, 0)", "conduction_bottom_at": "Γ", "least_direct_gap_eV": 3.64, "least_direct_gap_at": "Γ", "band_gap_with_spin_orbit_eV": 3.43}, "ground_state": {"method": "r²SCAN+rVV10", "program": "dft", "energy_above_hull_meV_per_atom": 49, "band_gap_eV": 2.85, "magnetic_order": "none"}, "notes_on_the_results": {"notes": ["At their nearest, the two edges' k-points lie 0.25 Å⁻¹ apart.", "The gap with spin–orbit coupling is HSE06's, less the 0.07 eV that the coupling takes from the gap in r²SCAN on this structure."]}, "run_times": {"this_property": ["HSE06 single point with band energies (8 atoms, 3×3×3 k-mesh, bands at 5 k-points): 17 s on 16 vCPUs (AMD EPYC).", "r²SCAN single point, 2 runs (8 atoms): 6 s (3×3×3 k-mesh) and 12 s (5×5×5 k-mesh) on 4 vCPUs (Intel Xeon).", "r²SCAN single point with band energies, 2 runs (8 atoms, 3×3×3 k-mesh): 13 s (bands at 16 k-points) and 18 s (bands at 38 k-points) on 4 vCPUs (Intel Xeon).", "r²SCAN+SOC single point with band energies (8 atoms, 3×3×3 k-mesh, with a search for the band edges over many further k-points): 23 s on 16 vCPUs (Intel Xeon).", "Together these used 14 vCPU-minutes.", "Of these, the runs added for a study of the band edges with spin–orbit coupling (methods run: r²SCAN, r²SCAN+SOC) used 9.4 vCPU-minutes.", "A calculation may also rest on runs that weren't added for it."]}}